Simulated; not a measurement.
{"formula": "Ta3O6N", "space_group": "Cm", "property": "spin–orbit splittings at the band edges", "method": {"name": "r²SCAN with spin–orbit coupling", "program": "dft", "known_error": "In our tests on 11 semiconductors with no atom heavier than tellurium, r²SCAN's split-off energies were typically 5% under the measured ones (in Carrier and Wei, arXiv:cond-mat/0403409), while its gaps are usually too narrow, and its spin splittings have had only one test against measurement (Sakano et al., arXiv:1205.3005)."}, "notes": ["The bands, and so the gap, were made self-consistent with spin–orbit coupling, with no atom moved.", "Coordinates of k are in the reciprocal axes of the conventional cell.", "The remaining notes are on the crystal's structure and ground state.", "The gap in r²SCAN is typically 20 to 30% too narrow, by our tests."], "values": {"r²SCAN_gap_without_the_coupling_eV": 2.51, "r²SCAN_gap_with_the_coupling_eV": 2.49, "valence_top_at": "near k = (0, 0.33, 0)", "conduction_bottom_at": "Γ", "valence_spin_splitting_meV": 12, "conduction_spin_splitting_meV": 0, "conduction_spin_splitting_coefficient_α_eV_Å": 0.06}, "structure": {"cell": {"a": 20.724, "b": 3.855, "c": 11.924, "beta": 120}, "sites": [["Ta", "2a", 0, 0, 0], ["Ta", "2a", 0.0238, 0, 0.7457], ["Ta", "2a", 0.1027, 0, 0.3717], ["Ta", "2a", 0.2098, 0, 0.7411], ["Ta", "2a", 0.6284, 0, 0.0036], ["Ta", "2a", 0.7354, 0, 0.3705], ["Ta", "2a", 0.8113, 0, 0.0002], ["Ta", "2a", 0.8391, 0, 0.7391], ["Ta", "2a", 0.9199, 0, 0.373], ["O", "2a", 0.0184, 0, 0.3846], ["O", "2a", 0.0474, 0, 0.1844], ["O", "2a", 0.1269, 0, 0.7587], ["O", "2a", 0.1661, 0, 0.5629], ["O", "2a", 0.2104, 0, 0.37], ["O", "2a", 0.2946, 0, 0.9596], ["O", "2a", 0.3216, 0, 0.7477], ["O", "2a", 0.4187, 0, 0.3721], ["O", "2a", 0.5175, 0, 0.0019], ["O", "2a", 0.5477, 0, 0.7915], ["O", "2a", 0.6287, 0, 0.3742], ["O", "2a", 0.6715, 0, 0.1816], ["O", "2a", 0.7153, 0, 0.9959], ["O", "2a", 0.7904, 0, 0.559], ["O", "2a", 0.8199, 0, 0.3586], ["O", "2a", 0.8718, 0, 0.1776], ["O", "2a", 0.8957, 0, 0.9591], ["O", "2a", 0.9689, 0, 0.5671], ["N", "2a", 0.0923, 0, 0.969], ["N", "2a", 0.7481, 0, 0.7832], ["N", "2a", 0.9438, 0, 0.7915]], "relaxed_in": "r²SCAN", "starting_structure": "a calculated one from the Materials Project"}, "ground_state": {"method": "r²SCAN", "program": "dft", "energy_above_hull_meV_per_atom": 9, "magnetic_order": "none"}, "notes_on_the_results": {"notes": ["Without the coupling, neither edge is a threefold level that lies clear of the other bands, so no split-off energy is given.", "Spins at the valence edge: the band's two branches lie 12 meV apart, with their spins along [3 0 2]. The edge is a valley away from the k-points at which time reversal makes them meet, so it has no linear coefficient. Of such points the band comes nearest to the edge at the zone-boundary point k = (0.5, 0.5, 0), 102 meV lower, near which its branches part by 2αk, with α of 0.15 eV Å roughly along [2 3 0] and next to nothing across it.", "Spins at the conduction edge: the band's two branches lie within 1 meV of each other. Near Γ they part by 2αk, with a linear coefficient α of 0.06 eV Å along [0 1 0], under 0.05 roughly along [2 0 3], and next to nothing at right angles to both. The spins circle round the point at right angles to k, in Rashba's pattern. Their component along any one axis makes up at most 66% of their squared length, with each direction of k weighted by its splitting squared. Rashba's pattern makes up 97% of the spins' squared length, with the same weights."]}, "run_times": {"this_property": ["r²SCAN+SOC single point with band energies (30 atoms, 24 k-points, with a search for the band edges over many further k-points): 1.7 min on 16 vCPUs (AMD EPYC)."]}}